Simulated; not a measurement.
{"material": "amorphous SiO₂/largely crystalline HfO₂ with an oxide layer of 50% Ga and 50% Po", "family": "dipole layers between amorphous silica and largely crystalline hafnia", "design": {"dopant": "Ga", "codopant": "Po", "share": 50}, "added_cations_1e14_per_cm2": {"Ga": 3.63, "Po": 3.63}, "method": "Learned potentials made this structure. NEP89 quenched the two films, and PET-MAD relaxed them, and then, with every mass set to 25 u, melted the middle of the stack at 5000 K, held it at 3200 K for 4.5 ps, cooled it to 1400 K in 9 ps and then to 100 K, and relaxed it. r²SCAN at 500 eV (PAW, Γ point, dipole correction) then relaxed it for up to 12 steps, towards 0.12 eV/Å. Atoms tagged 0 stayed where the potentials put them, and those tagged 2 moved as one body. The undoped stacks' and crystalline oxides' values were calculated beforehand in the DFT code, with the same PAW files. A threshold shift is the vacuum step of a blank, which is the same stack with a layer of HfO₂, less this stack's.", "check_against_measurements": "This method missed its check: for six elements, differences between mean shifts were 0.32 V off, where 0.25 was allowed and predicting no change gives 0.44. That supports a large change's direction, and not its size. The other quantities are unchecked. No measured shift was compared for Ga. No measured shift was compared for Po.", "limits": "There is no silicon channel, gate metal or fixed charge, and the layer was put at the interface by hand. The potentials have no explicit long-range electrostatics. PET-MAD's energies favour large dipoles more than r²SCAN's do, so it probably exaggerates differences between layers. The slab's free faces can set its gap. The melt's height is fixed by an assumed volume for each oxide, which the added thickness mostly repeats.", "note": "This is one small glass. Its step scatters from glass to glass by 0.6 to 1.2 V, depending on the layer, so only the mean of many is a prediction. A state's shares are as the DFT code divides it among the atoms, and another division would give other shares.", "zero_of_the_shifts": "The blank only adds HfO₂ to HfO₂, which should shift nothing, yet its vacuum step lies 0.26 ± 0.05 V from that of the stack with no layer, for an unknown cause. So the zero of these shifts is unsure by about that much, and those from the blank were mostly more negative than the measured ones.", "threshold_shift_of_all_cells_V": {"mean": -0.516, "standard_error": 0.066, "cells": 127, "mean_from_the_stack_with_no_layer": -0.252}, "r2SCAN": {"vacuum_step_hafnia_less_silica_eV": -0.875, "slab_gap_eV": 2.273, "highest_filled_state_shares": {"O": 0.92, "Si": 0.0, "Hf": 0.03, "Ga": 0.01, "Po": 0.04}, "lowest_empty_state_shares": {"O": 0.46, "Si": 0.01, "Hf": 0.01, "Ga": 0.0, "Po": 0.5}, "threshold_shift_V": -0.644, "largest_force_left_eV_per_angstrom": 0.299, "dopants": {"Ga": {"effective_coordination_number": 4.36, "oxygen_bond_angstrom": 1.888, "share_of_its_oxygens_on_Si": 0.17, "share_of_its_oxygens_on_Hf": 0.78}, "Po": {"effective_coordination_number": 3.66, "oxygen_bond_angstrom": 2.099, "share_of_its_oxygens_on_Si": 0.47, "share_of_its_oxygens_on_Hf": 0.4}}, "Si_O_Si_bridges": 43, "oxygens_on_one_Si": 10, "O_O_bonds": 0}, "structure_from_the_learned_potentials": {"cell_angstrom": [10.5, 10.5, 29.0], "elements": "O Si O Si O O O Si O O Si Si O O Si Si O Si O Si O O O O O O Si O O Si Si O Si O O O O O O O O O Si O Si Si Si Si O O O O O O O O Si Si O O O O Si Si O O Si O O O O Si O O Hf O Hf O O O O O O O Hf Hf O Hf O O O O O O O O O O O Hf O Hf O O O Hf Hf O Hf O Hf O O O O Hf O O O O O Hf Hf Hf O Hf O Hf O O O O O Hf Hf O Hf Hf Hf O Hf O Hf O Ga O Po Po O Po O O Ga O O O Ga O O O Ga Po O O O O", "tags": "1001101011100111000101100011100111001000000110010111100010001011001111101211211111111112221221112222222121112221222121212221111122212112222111221111111111111111111111", "positions_angstrom": [[8.315, 2.481, 10.879], [8.084, 5.656, 6.571], [2.458, 1.23, 7.767], [1.495, 4.427, 15.283], [4.073, 6.065, 9.882], [4.621, 7.228, 5.476], [2.368, 3.253, 9.775], [8.967, 0.831, 7.155], [5.752, 8.232, 10.525], [6.652, 6.726, 12.466], [1.993, 3.411, 11.324], [7.81, 8.662, 6.772], [7.625, 8.585, 8.405], [8.384, 7.076, 10.5], [3.086, 6.228, 11.151], [6.594, 9.21, 9.53], [8.011, 5.58, 8.199], [2.859, 3.557, 5.738], [8.404, 7.239, 6.244], [8.191, 7.169, 12.11], [5.014, 1.647, 7.213], [5.379, 8.96, 13.185], [2.569, 4.846, 11.807], [6.356, 9.006, 6.14], [0.539, 3.223, 7.935], [4.599, 8.04, 7.939], [9.14, 5.127, 14.024], [9.286, 4.753, 10.452], [8.863, 3.844, 13.055], [5.016, 5.669, 5.89], [3.93, 6.607, 8.365], [9.874, 9.877, 10.935], [1.231, 7.39, 9.182], [4.003, 7.043, 12.232], [9.648, 1.973, 6.206], [4.716, 5.544, 7.468], [0.42, 3.184, 11.618], [10.43, 6.488, 8.923], [6.643, 5.344, 5.806], [5.637, 10.237, 8.729], [2.336, 6.854, 8.123], [2.965, 3.714, 7.349], [6.07, 1.26, 8.36], [7.8, 5.354, 15.004], [5.48, 7.772, 12.062], [10.417, 3.417, 6.416], [4.815, 8.59, 6.41], [2.182, 0.693, 11.808], [9.85, 0.458, 8.449], [1.38, 0.7, 10.388], [9.144, 0.131, 17.706], [1.7, 2.92, 14.755], [1.809, 7.117, 10.696], [3.967, 4.629, 5.143], [7.546, 1.38, 7.713], [0.984, 8.976, 9.015], [8.519, 10.068, 11.79], [3.644, 0.997, 6.625], [3.87, 9.921, 6.195], [9.304, 4.615, 6.186], [2.779, 5.381, 14.922], [1.226, 3.705, 5.434], [8.988, 5.968, 9.46], [9.341, 3.549, 11.51], [8.76, 9.914, 6.367], [3.258, 1.998, 5.378], [0.238, 10.28, 9.634], [8.221, 0.763, 12.797], [5.896, 2.184, 9.679], [8.309, 8.69, 12.586], [2.778, 2.192, 12.048], [2.073, 2.758, 8.301], [3.706, 0.472, 14.849], [3.281, 9.053, 22.035], [1.283, 3.704, 18.625], [8.551, 7.382, 20.034], [1.529, 7.939, 22.321], [1.667, 7.719, 20.279], [1.476, 2.355, 20.274], [3.134, 2.729, 18.36], [6.98, 7.024, 17.963], [9.834, 4.89, 18.891], [4.975, 2.462, 20.239], [3.848, 5.407, 17.923], [3.222, 1.171, 19.664], [3.371, 6.465, 19.714], [5.0, 3.341, 16.391], [10.28, 0.026, 23.424], [8.528, 4.123, 23.85], [5.027, 4.123, 23.857], [6.016, 1.777, 18.117], [8.531, 1.317, 23.799], [1.532, 9.377, 23.848], [5.143, 7.68, 20.118], [8.25, 2.822, 16.693], [1.691, 5.3, 19.755], [10.279, 9.053, 22.034], [8.528, 9.375, 23.85], [5.029, 6.566, 23.8], [3.281, 5.273, 23.426], [10.276, 1.276, 21.839], [3.281, 0.022, 23.426], [1.526, 6.567, 23.793], [8.404, 2.321, 20.028], [1.525, 1.319, 23.796], [10.139, 0.95, 19.671], [0.022, 6.655, 19.669], [0.058, 8.125, 18.195], [6.78, 0.024, 23.426], [3.282, 3.803, 22.035], [8.528, 2.688, 22.324], [8.563, 10.199, 19.995], [6.775, 3.804, 22.036], [3.281, 1.276, 21.844], [5.03, 9.374, 23.853], [3.585, 6.586, 16.321], [6.774, 6.527, 21.844], [6.868, 0.32, 15.937], [6.777, 9.055, 22.034], [3.754, 0.017, 17.722], [10.279, 6.525, 21.84], [8.528, 7.938, 22.324], [6.778, 5.272, 23.428], [1.789, 9.34, 17.491], [4.96, 5.147, 20.077], [8.398, 8.712, 18.204], [8.345, 8.276, 16.232], [5.219, 1.294, 16.301], [1.532, 4.125, 23.85], [3.281, 6.526, 21.842], [5.033, 1.317, 23.802], [4.822, 10.43, 20.146], [8.531, 6.564, 23.794], [5.037, 3.683, 18.552], [6.691, 6.192, 19.732], [10.28, 3.801, 22.035], [5.029, 7.936, 22.325], [1.531, 2.687, 22.322], [10.28, 5.273, 23.423], [6.999, 4.415, 18.737], [6.72, 0.784, 19.763], [6.054, 3.853, 12.326], [5.028, 2.686, 22.326], [6.778, 1.278, 21.842], [1.872, 1.16, 14.893], [1.121, 0.206, 16.227], [5.732, 4.144, 14.401], [6.512, 1.916, 11.704], [6.566, 9.607, 18.48], [3.37, 9.246, 13.71], [5.382, 6.787, 15.6], [1.369, 4.554, 16.87], [7.153, 6.946, 16.063], [2.52, 8.248, 15.86], [1.473, 0.007, 19.214], [10.315, 2.388, 18.272], [4.806, 9.132, 18.797], [9.251, 6.363, 12.988], [3.41, 7.943, 18.196], [1.467, 0.278, 13.251], [8.638, 3.483, 18.453], [8.763, 1.035, 15.923], [5.93, 2.169, 14.38], [7.393, 10.184, 10.578], [0.065, 5.001, 14.725], [3.394, 10.109, 11.783]]}, "structure_after_r2SCAN": {"cell_angstrom": [10.5, 10.5, 29.0], "elements": "O Si O Si O O O Si O O Si Si O O Si Si O Si O Si O O O O O O Si O O Si Si O Si O O O O O O O O O Si O Si Si Si Si O O O O O O O O Si Si O O O O Si Si O O Si O O O O Si O O Hf O Hf O O O O O O O Hf Hf O Hf O O O O O O O O O O O Hf O Hf O O O Hf Hf O Hf O Hf O O O O Hf O O O O O Hf Hf Hf O Hf O Hf O O O O O Hf Hf O Hf Hf Hf O Hf O Hf O Ga O Po Po O Po O O Ga O O O Ga O O O Ga Po O O O O", "tags": "1001101011100111000101100011100111001000000110010111100010001011001111101211211111111112221221112222222121112221222121212221111122212112222111221111111111111111111111", "positions_angstrom": [[8.419, 2.279, 10.762], [8.084, 5.656, 6.571], [2.458, 1.23, 7.767], [1.551, 4.221, 15.123], [4.073, 6.024, 9.859], [4.621, 7.228, 5.476], [2.46, 3.215, 9.758], [8.967, 0.831, 7.155], [5.747, 8.184, 10.516], [6.669, 6.678, 12.468], [2.032, 3.352, 11.288], [7.81, 8.662, 6.772], [7.625, 8.585, 8.405], [8.392, 7.001, 10.505], [3.079, 6.172, 11.115], [6.579, 9.182, 9.524], [8.011, 5.58, 8.199], [2.859, 3.557, 5.738], [8.404, 7.239, 6.244], [8.218, 7.078, 12.113], [5.014, 1.647, 7.213], [5.29, 8.849, 13.184], [2.56, 4.798, 11.76], [6.356, 9.006, 6.14], [0.539, 3.223, 7.935], [4.599, 8.04, 7.939], [9.166, 4.906, 13.912], [9.279, 4.645, 10.361], [8.899, 3.659, 12.917], [5.016, 5.669, 5.89], [3.93, 6.607, 8.365], [9.894, 9.822, 10.91], [1.231, 7.392, 9.179], [4.014, 6.942, 12.206], [9.648, 1.973, 6.206], [4.716, 5.544, 7.468], [0.462, 3.114, 11.515], [10.43, 6.488, 8.923], [6.643, 5.344, 5.806], [5.637, 10.237, 8.729], [2.336, 6.854, 8.123], [2.965, 3.714, 7.349], [6.07, 1.26, 8.36], [7.82, 5.054, 14.858], [5.482, 7.696, 12.049], [10.417, 3.417, 6.416], [4.815, 8.59, 6.41], [2.178, 0.64, 11.748], [9.85, 0.458, 8.449], [1.364, 0.724, 10.332], [9.146, -0.252, 17.352], [1.548, 2.623, 15.036], [1.817, 7.099, 10.69], [3.967, 4.629, 5.143], [7.546, 1.38, 7.713], [0.984, 8.976, 9.015], [8.554, 9.987, 11.785], [3.644, 0.997, 6.625], [3.87, 9.921, 6.195], [9.304, 4.615, 6.186], [2.914, 4.911, 14.534], [1.226, 3.705, 5.434], [9.002, 5.923, 9.449], [9.378, 3.411, 11.377], [8.76, 9.914, 6.367], [3.258, 1.998, 5.378], [0.237, 10.278, 9.618], [8.268, 0.67, 12.809], [5.887, 2.191, 9.656], [8.39, 8.596, 12.579], [2.785, 2.139, 12.052], [2.073, 2.758, 8.301], [3.628, 0.265, 14.671], [3.389, 8.591, 21.634], [1.428, 3.276, 18.188], [8.66, 6.918, 19.655], [1.636, 7.477, 21.92], [1.755, 7.244, 19.852], [1.59, 1.949, 19.833], [3.259, 2.299, 17.901], [7.115, 6.616, 17.611], [9.963, 4.438, 18.423], [5.048, 2.0, 19.844], [4.118, 5.038, 17.62], [3.34, 0.736, 19.262], [3.466, 5.997, 19.364], [5.165, 3.051, 16.113], [10.387, -0.436, 23.022], [8.636, 3.662, 23.449], [5.135, 3.661, 23.456], [6.133, 1.365, 17.749], [8.638, 0.856, 23.398], [1.639, 8.916, 23.446], [5.228, 7.234, 19.7], [8.342, 2.389, 16.242], [1.799, 4.794, 19.414], [10.386, 8.592, 21.633], [8.635, 8.914, 23.448], [5.136, 6.104, 23.399], [3.388, 4.811, 23.025], [10.384, 0.814, 21.438], [3.389, -0.439, 23.025], [1.634, 6.106, 23.391], [8.522, 1.875, 19.59], [1.633, 0.857, 23.395], [10.225, 0.537, 19.261], [0.117, 6.16, 19.291], [0.116, 7.671, 17.805], [6.887, -0.438, 23.025], [3.389, 3.342, 21.634], [8.635, 2.226, 21.923], [8.679, 9.744, 19.629], [6.883, 3.343, 21.635], [3.388, 0.815, 21.443], [5.137, 8.912, 23.452], [3.578, 6.15, 16.039], [6.881, 6.065, 21.443], [6.844, -0.023, 15.489], [6.884, 8.593, 21.633], [3.855, -0.408, 17.395], [10.386, 6.064, 21.438], [8.635, 7.477, 21.922], [6.885, 4.811, 23.027], [1.789, 8.842, 17.208], [5.085, 4.688, 19.797], [8.488, 8.299, 17.868], [8.349, 8.007, 15.86], [5.253, 0.971, 15.96], [1.639, 3.664, 23.448], [3.388, 6.065, 21.441], [5.14, 0.855, 23.401], [4.923, 9.982, 19.78], [8.638, 6.103, 23.392], [5.181, 3.289, 18.243], [6.785, 5.761, 19.368], [10.388, 3.34, 21.633], [5.137, 7.475, 21.924], [1.638, 2.226, 21.921], [10.388, 4.812, 23.022], [7.135, 3.988, 18.388], [6.824, 0.324, 19.379], [6.219, 3.776, 12.146], [5.136, 2.224, 21.925], [6.885, 0.817, 21.441], [1.804, 0.885, 14.81], [1.1, -0.311, 15.946], [5.676, 3.926, 14.204], [6.577, 1.845, 11.607], [6.647, 9.166, 18.115], [3.263, 9.052, 13.559], [5.38, 6.396, 15.316], [1.68, 4.702, 16.66], [7.154, 6.659, 15.75], [2.622, 7.86, 15.47], [1.556, -0.44, 18.851], [10.462, 1.97, 17.814], [4.879, 8.701, 18.416], [9.261, 6.208, 12.95], [3.437, 7.5, 17.824], [1.354, 0.214, 13.11], [8.745, 3.037, 18.005], [8.765, 0.565, 15.534], [5.793, 1.945, 14.017], [7.401, 10.099, 10.598], [0.116, 4.783, 14.588], [3.362, 10.048, 11.68]]}, "run_times": ["melt and quench of 2 cells with the learned potential PET-MAD, 64 runs (166 atoms): 2,006 to 6,921 s each on 4 vCPUs (AMD EPYC, Intel Xeon).", "r²SCAN relaxation, 128 runs (166 atoms): 451 to 1,874 s each on 16 vCPUs (AMD EPYC, Intel Xeon).", "HSE06 single point, 4 runs (166 atoms): 658 to 1,834 s each on 16 vCPUs (AMD EPYC, Intel Xeon)."]}